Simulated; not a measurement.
{"film": "amorphous Ga–Zn oxide (Ga:Zn = 1:1)", "defect": "an oxygen vacancy", "method": "Plane-wave PAW DFT in VASP 6.6.1, with the potentials In_d, Ga_d_GW, Zn, O and H, at 450 eV, in a periodic amorphous cell of about 72 metal atoms, made self-consistent at the one k-point (¼, ¼, ¼). Each run begins with a rough one in PBEsol, which in a charged cell gives a BRMIX warning, as it starts from neutral atoms. Every run is a single point at a structure that r²SCAN relaxed in our DFT code, in a cell that a learned potential had quenched. A defect's structure is a minimum from a search about one site. It needn't be the lowest there, nor its charge the stable one. The cell has one defect for about 100 O, and a uniform background cancels any charge. Its O are matched to the perfect film's by the least movement, which also names any vacant site, and a distance from the defect is from the nearest of that site and its H. The O K edge is the absorption of X-rays by one O's 1s electron, in the dipole approximation, as the mean of three polarisations. The cell is made self-consistent, without spin, with a whole 1s electron or half of one taken from that O and from the cell, in the meta-GGA r²SCAN or LAK. With that density held, the empty levels are found at four special k-points. A line's energy is its level, plus the cost in total energy of the whole hole in the same functional, plus one constant for each method, which puts crystalline ZnO's highest peak at 537.6 eV, the median of seven published spectra, which span 1.1 eV. Lines are Gaussians, 1 eV wide at half height, and there are no vibrations or excitations of a second electron. Everything is for 528 to 548 eV. The edge is where the cross-section first reaches 0.25 Mb, the mean energy is weighted by it, and a peak is a maximum that stands out by 3% of the highest. An initial-state shift is the depth of r²SCAN's 1s level with no hole, less the mean in the perfect cell. For that, the levels of the half of the atoms that lie furthest from the defect are aligned with the perfect cell's. The O is the hydroxyl's, or at a vacancy the one within 4 Å whose level the vacancy changes most, up or down. It's compared with the O at the same site of the perfect film. A film's spectrum would be the mean over all its O. In, Ga and Zn count as bonded to O within 2.65, 2.35 and 2.5 Å, and to H within 2.45, 2.2 and 2.25, and H to O within 1.3.", "film's_making": "The film is modelled by 8 cubic, periodic and stoichiometric cells of 162 atoms, with no surface and no hydrogen of their own. A learned potential cooled each from a melt, at 10 K/ps from 1,900 to 700 K, at no pressure. r²SCAN relaxed the cells to zero pressure, though a cube keeps a shear stress of about 1 GPa, and aged them: it put a vacancy (neutral, and +2) or a proton at each O, or a hydride beside each metal atom, relaxed, undid that and relaxed again, and kept any form that was over 0.04 eV lower with no O–O or metal–metal bond. A wider search can still find lower ones. A sputtered or ALD film isn't made so, and its structure may differ.", "known_errors": "At three sites in r²SCAN with a whole hole, a 3×3×3 mesh in place of the four k-points changed the cross-section by 1% on average, and moved the edge and peaks by at most 0.1 eV, though a faint peak can come or go. No larger cell was tried, and no second code has repeated a spectrum.", "lab_check": "Six measured peaks of crystalline β-Ga₂O₃, In₂O₃ and Mg(OH)₂ were compared with our nearest ones. On the scale that we had fixed beforehand, from the highest peaks of ZnO and MgO, r²SCAN's with a whole hole were 1.0 eV off on average, or 30% of the peaks' spacing, which misses our bar of 15%. That matched different peaks of MgO, so after seeing the spectra we set the scale here on ZnO alone. On it the miss is 0.5 eV (15%) with a whole hole in either functional, which is no fresh test. Half a hole does as well on the oxides, but gives no separate first peak in the hydroxide. The heights weren't checked, and we found no measured spectrum of a film like these or of a defect.", "series": "O K edges: oxygen vacancies in amorphous Ga–Zn oxide (Ga:Zn = 1:1)", "cell": {"name": "cell 2, site 102", "atoms_with_no_defect": "Ga36 Zn36 O90", "side_Å": 12.53, "film's_density_g/cm³": 5.17}, "charge": "0", "metals_about_the_vacant_site_in_the_perfect_film": "Ga3", "atoms_within_4_Å_of_the_defect_or_described_below,_by_their_numbers_in_this_cell,_xyz_in_Å": "the vacant site: 0.00 0.00 0.00; Ga 23: 0.65 0.93 -0.98; Ga 19: 1.14 -1.26 -0.27; Ga 24: -1.38 0.88 2.10; O 107: -0.68 2.23 -1.32; O 130: 0.94 -2.18 1.29; O 139: 0.63 0.07 -2.72; O 142: -2.50 1.19 0.65; O 101: -0.06 2.16 1.91; O 108: 0.42 -2.45 -1.56; O 109: -0.85 -0.71 2.78; O 126: 2.03 2.17 -0.58; Zn 36: 2.11 1.88 1.37; O 104: 2.23 0.09 2.21; O 133: -1.78 -2.65 0.31; Zn 64: -2.61 1.43 -1.24; O 110: 3.02 -1.13 -0.52; Ga 9: 0.98 -1.19 2.89; Zn 71: -0.64 3.39 0.40; Ga 29: -0.41 -1.55 -3.09; Zn 46: -1.88 -2.26 2.21; Ga 25: -0.74 -3.70 -0.76; O 78: -2.15 -2.20 -2.49", "O": "atom 139", "is": "the most changed O within 4 Å", "neighbours_(and_how_many_O_each_metal_has)": "Ga at 1.82 Å (4 O), Ga at 1.94 Å (3 O), Ga at 1.96 Å (5 O)", "from_the_defect_Å": 2.8, "in_the_perfect_film": "Ga at 1.84 Å (4 O), Ga at 1.85 Å (4 O), Ga at 2.01 Å (5 O)", "moved_from_there_Å": 0.17, "initial-state_shift_in_r²SCAN_eV": 0.11, "of_which_the_change_from_the_perfect_film_eV": -0.55, "absorption_in_the_perfect_film": {"cross-section_in_Mb_at_every_0.5_eV_from_528_eV": {"r²SCAN, whole hole": "0.00 0.00 0.00 0.00 0.00 0.00 0.00 0.00 0.03 0.10 0.21 0.44 0.83 1.25 1.41 1.24 1.04 0.88 0.80 0.77 0.78 0.79 0.78 0.71 0.65 0.63 0.57 0.47 0.43 0.41 0.36 0.31 0.29 0.31 0.33 0.35 0.36 0.37 0.36 0.36 0.35", "r²SCAN, half a hole": "0.00 0.00 0.00 0.00 0.00 0.00 0.00 0.01 0.04 0.09 0.19 0.34 0.58 0.89 1.14 1.25 1.22 1.13 1.06 0.99 0.96 1.01 0.96 0.84 0.84 0.89 0.81 0.67 0.58 0.52 0.47 0.40 0.39 0.40 0.42 0.42 0.43 0.42 0.41 0.40 0.39", "LAK, whole hole": "0.00 0.00 0.00 0.00 0.00 0.00 0.00 0.01 0.04 0.10 0.21 0.44 0.84 1.25 1.37 1.22 1.02 0.82 0.74 0.73 0.75 0.75 0.75 0.68 0.63 0.61 0.57 0.47 0.42 0.39 0.34 0.31 0.29 0.30 0.32 0.34 0.36 0.37 0.36 0.35 0.35"}, "peaks_in_eV_(and_Mb)": {"r²SCAN, whole hole": "534.9 (1.41)", "r²SCAN, half a hole": "535.6 (1.26), 538.6 (1.01), 540.5 (0.89), 546.0 (0.43)", "LAK, whole hole": "534.9 (1.38)"}, "edge_eV": {"r²SCAN, whole hole": 533.11, "r²SCAN, half a hole": 533.23, "LAK, whole hole": 533.11}, "mean_energy_eV": {"r²SCAN, whole hole": 538.83, "r²SCAN, half a hole": 539.28, "LAK, whole hole": 538.81}}, "absorption_with_the_defect": {"cross-section_in_Mb_at_every_0.5_eV_from_528_eV": {"r²SCAN, whole hole": "0.00 0.00 0.00 0.00 0.00 0.00 0.00 0.03 0.10 0.23 0.45 0.70 0.88 1.01 1.08 1.15 1.13 0.99 0.87 0.77 0.71 0.67 0.58 0.55 0.58 0.58 0.55 0.51 0.45 0.39 0.33 0.29 0.27 0.27 0.30 0.37 0.42 0.42 0.44 0.43 0.38", "r²SCAN, half a hole": "0.00 0.00 0.00 0.00 0.00 0.00 0.02 0.06 0.11 0.22 0.37 0.52 0.68 0.85 1.02 1.20 1.28 1.22 1.11 1.02 0.98 0.84 0.69 0.69 0.77 0.77 0.74 0.66 0.60 0.50 0.42 0.37 0.33 0.34 0.39 0.44 0.45 0.48 0.47 0.43 0.44", "LAK, whole hole": "0.00 0.00 0.00 0.00 0.00 0.00 0.01 0.04 0.11 0.25 0.47 0.69 0.86 0.99 1.07 1.14 1.08 0.92 0.82 0.74 0.68 0.64 0.56 0.53 0.57 0.56 0.53 0.50 0.43 0.38 0.32 0.28 0.27 0.27 0.30 0.36 0.40 0.40 0.42 0.42 0.39"}, "peaks_in_eV_(and_Mb)": {"r²SCAN, whole hole": "535.7 (1.16), 540.2 (0.58), 547.2 (0.44)", "r²SCAN, half a hole": "535.9 (1.28), 540.2 (0.78), 546.7 (0.48)", "LAK, whole hole": "535.6 (1.14), 540.2 (0.57), 547.2 (0.43)"}, "edge_eV": {"r²SCAN, whole hole": 532.57, "r²SCAN, half a hole": 532.61, "LAK, whole hole": 532.51}, "mean_energy_eV": {"r²SCAN, whole hole": 538.76, "r²SCAN, half a hole": 539.09, "LAK, whole hole": 538.73}}, "change_from_the_perfect_film_eV": {"edge": {"r²SCAN, whole hole": -0.54, "r²SCAN, half a hole": -0.62, "LAK, whole hole": -0.59}, "mean energy": {"r²SCAN, whole hole": -0.07, "r²SCAN, half a hole": -0.18, "LAK, whole hole": -0.08}}, "run_times": ["r²SCAN ground state, with core levels and field gradients, in VASP, 2 runs (161 to 162 atoms): 400 to 671 s each on 16 vCPUs (AMD EPYC, Intel Xeon).", "r²SCAN single point with a core hole, and its absorption at that density, in VASP, 2 runs (161 to 162 atoms): 1,183 to 1,620 s each on 16 vCPUs (AMD EPYC).", "r²SCAN single point with half a core hole, and its absorption at that density, in VASP, 2 runs (161 to 162 atoms): 1,125 to 1,591 s each on 16 vCPUs (Intel Xeon).", "LAK single point with a core hole, and its absorption at that density, in VASP, 2 runs (161 to 162 atoms): 1,511 to 1,519 s each on 16 vCPUs (AMD EPYC, Intel Xeon).", "LAK ground state, with core levels and field gradients, in VASP, 2 runs (161 to 162 atoms): 536 to 551 s each on 16 vCPUs (Intel Xeon)."]}